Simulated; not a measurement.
{"property": "core-level binding energies and their shifts (XPS)", "surface": "α-cristobalite SiO₂(101) with 4.9 single silanols per nm²", "species": "What this step leaves on the surface.", "step": "First ligand exchange, on α-cristobalite SiO₂(101) with 4.9 single silanols per nm²: SiMe₂(NMe₂)₂ binds at O–H and loses NMe₂ as HNMe₂", "equation": "O–H* + SiMe₂(NMe₂)₂ → O–SiMe₂(NMe₂)* + HNMe₂", "notation": "A star marks what is bound to the surface. Me is methyl and NMe₂ is dimethylamido.", "molecules": ["SiMe₂(NMe₂)₂, bis(dimethylamino)dimethylsilane", "HNMe₂, dimethylamine"], "structure_from": "r²SCAN+rVV10 in our DFT code relaxed it, after a search with a learned potential. In that functional the step's energy is -1.34 eV, where a negative one is downhill. That doesn't show that the step occurs, and the product may have lower forms.", "series": ["Core levels after a step on several surfaces: SiMe₂(NMe₂)₂ binds at X–H and loses NMe₂ as HNMe₂, changing the surface", "Core levels after a step on α-cristobalite SiO₂(101) with 4.9 single silanols per nm²: SiMe₂L₂ binds at O–H and loses L as HL, changing the ligand L", "Core levels after a step on α-cristobalite SiO₂(101) with 4.9 single silanols per nm²: a precursor of Si binds at O–H and loses NMe₂ as HNMe₂, changing the rest of the precursor", "Core levels after a step on α-cristobalite SiO₂(101) with 4.9 single silanols per nm²: SiMe₂(NMe₂)₂ binds at O–H and loses L as HL, changing which ligand L reacts"], "slab": "The slab was cut from the bulk crystal, with two sheets of tetrahedra. Its lowest layers are held at the bulk's places, and their cut bonds are capped with H. Its top was annealed with the learned potential PET-MAD-S 1.6, and r²SCAN+rVV10 then chose among several forms. Here its cell has 64 O, 33 Si, 27 H, 4 C and N in all, on 1.63 nm², which makes 0.61 of the added species per nm².", "definition": "A binding energy is the energy that takes one electron out of that atom's core shell, with the other electrons relaxed and the nuclei held, as in the main line of an X-ray photoelectron spectrum (XPS). It counts from the clean face's vacuum level, with the substrate's own lines held where they are on the clean face, as spectra are aligned in practice. A measured spectrum counts from the sample's Fermi level, and so lies several eV lower, so it's the distances between the lines here, the substrate's included, that compare with one. A shift is this line less the other, so that a positive one is a higher binding energy. Its initial-state part is the change in the depth of the shell's Kohn–Sham level without a hole, and its final-state part is the rest, which is negative where the hole is better screened. Satellites, multiplets and vibrations are left out.", "method": "Plane-wave PAW DFT in VASP 6.6.1, in r²SCAN, HSE06 and PBEsol, all on that one structure, with a cutoff of 450 eV, real-space projectors, Gaussian smearing of 0.05 eV, the Γ point, and the Coulomb kernel cut off across the vacuum. The PAW files are O, Si_GW, H, C and N_GW. Each energy is the difference of two self-consistent total energies, with and without the hole (ΔSCF). The hole is spherical and has no spin, and the rest of the core is frozen. The runs have no spin. The electron leaves the slab. Our own classical correction turns the thin slab, with a hole in every cell, into a thick solid with one hole. It treats the hole as a charge in a layered dielectric (after Komsa and Pasquarello, Phys. Rev. Lett. 110, 095505, 2013), whose permittivity is the slab's own answer to a field in r²SCAN. With a hole the bands' fillings are held, with few or no empty bands, so VASP's warnings of too few bands and of their order are expected. The energy is minimised until a step gains under 3 meV, or for at most 16 steps (twice, if those still gain over 30), in PBEsol from the ground state's orbitals, and then in each other functional from the last one's. That aims at the state which grows out of the ground state, though where the hole pulls an empty level down, electrons can drift into it. Charges are Bader's, from critic2, and count the hole's own. They're only a rough guide to a shift, since a hole makes its atom's basin swell, and the border between two atoms of one element moves easily. So a species' gain of Bader electrons overstates what the hole draws from the slab, most of all where its atom is bonded to the surface. A bond here is a distance within about 0.4 Å of the sum of two covalent radii. For H that is 0.3 Å, so a line's fragment may be named without an H that bridges to the surface.", "scale": "The calculation gives only differences, so each functional is made to match one measured line of each element, which no shift depends on: Si 2p3/2 at 107.1 eV in SiH4 gas (our estimate from the 107.3 eV that Ozaki et al., 2016 give for Si 2p, which we take for the doublet's centre); N 1s at 405.52 eV in NH3 gas (as given by Jana and Herbert, 2023); C 1s at 290.84 eV in CH4 gas (as given by Wang and Chong, 2025); O 1s at 539.9 eV in H2O gas (as given by Ozaki et al., 2016).", "known_errors": "Our lab check was on OH, water and small molecules on oxides, half of them on TiO₂. r²SCAN missed 14 measured shifts between two lines of one element in one sample by 0.30 eV on average, or 11% of their mean size (HSE06 by 0.31 eV and PBEsol by 0.29 eV), and by 1.1 at most, and had the right sign in 14 of the 14 of 0.2 eV or more. It missed 4 distances between lines of unlike elements by 0.34 eV on average, or 0.16% (HSE06 by 0.26 eV and PBEsol by 0.53 eV), and by 0.5 at most. That met our own marks. It had no case like this one, with such a species on this sort of substrate, so these values' errors may be larger. On the molecules by which we chose the PAW files, r²SCAN's shifts differed on average from those of all-electron PySCF, whose whole core relaxes, by 0.18 eV for Si (7%; 6 molecules; 0.11 eV in the final-state part alone), 0.04 eV for N (1%; 8 molecules; 0.02 eV in the final-state part alone), 0.05 eV for C (1%; 10 molecules; 0.03 eV in the final-state part alone) and 0.03 eV for O (2%; 8 molecules; 0.05 eV in the final-state part alone). In tests on a few insulators and semiconductors, a line moved by 0.03 eV on average and 0.16 at most with the holes twice as far apart, at the same coverage (21 holes, in PBEsol); by 0.03 eV on average and 0.10 at most with a thicker slab (9 holes, in PBEsol); by 0.01 eV on average and 0.08 at most with a finer k-mesh (15 holes, in PBEsol); by 0.03 eV on average and 0.13 at most with a cutoff of 600 eV and exact projectors (9 holes, in r²SCAN). Between our thin slabs of one compound, the distance of the substrate's own lines from each other varies by up to about 0.4 eV (0.7 in SrTiO₃). No shift of a surface species from a free molecule was checked against measurements, and such a one also has the error of the face's vacuum level. The lines are for this coverage, and include the field of the species in the other cells. In three PBEsol tests outside metals, a quarter of the coverage moved a line by 0.14 to 0.37 eV, or 14 to 27% of the species' change to the vacuum level. A line also depends on its structure: bonds 0.02 Å shorter moved one molecule's Hf 4f by 0.22 eV.", "substrate": {"about": "Its own lines are of a hole on one atom near the clean slab's middle, which is only 4 Å under its outermost atoms, moved by their initial-state shifts to the mean of that element's atoms there.", "binding_energy_eV": {"Si 2p3/2": {"r²SCAN": 108.64, "HSE06": 108.69, "PBEsol": 108.4}, "O 1s": {"r²SCAN": 537.97, "HSE06": 537.95, "PBEsol": 537.94}}, "electronic_permittivity_in_the_slab's_middle_in_r²SCAN": 2.2, "change_of_the_vacuum_level_from_the_clean_face's_in_r²SCAN_eV": -0.63}, "lines": [{"line": "Si 2p3/2", "atom": "Si1", "which_is": "Si in C4H12NSi, bonded to N and 2 C, and to O of the surface", "atoms_like_it_with_itself": 1, "bond_lengths_ang": {"N": [1.76], "C": [1.85, 1.85], "surface O": [1.64]}, "height_over_the_clean_face's_outermost_heavy_atom_ang": 1.6, "binding_energy_eV": {"r²SCAN": 107.03, "HSE06": 107.07, "PBEsol": 106.95}, "shifts": [{"from": "the substrate's own line", "eV": {"r²SCAN": -1.61, "HSE06": -1.62, "PBEsol": -1.45}, "initial-state_part_in_r²SCAN_eV": -1.32, "final-state_part_in_r²SCAN_eV": -0.29}, {"from": "free SiMe2(NMe2)2's Si bonded to 2 N and 2 C", "eV": {"r²SCAN": 1.09, "HSE06": 1.1, "PBEsol": 1.04}, "initial-state_part_in_r²SCAN_eV": 1.51, "final-state_part_in_r²SCAN_eV": -0.42}], "in_r²SCAN": {"bader_charge_without_and_with_the_hole_e": [2.97, 2.46], "species'_gain_of_bader_electrons_with_the_hole": 0.21, "correction_for_the_hole's_images_already_included_eV": 2.24}}, {"line": "N 1s", "atom": "N2", "which_is": "N in C4H12NSi, bonded to 2 C and Si", "atoms_like_it_with_itself": 1, "bond_lengths_ang": {"C": [1.47, 1.47], "Si": [1.76]}, "hydrogen_bonds": ["accepted from O, 1.59 Å from the H"], "height_over_the_clean_face's_outermost_heavy_atom_ang": 1.7, "binding_energy_eV": {"r²SCAN": 404.57, "HSE06": 404.61, "PBEsol": 404.71}, "shifts": [{"from": "free SiMe2(NMe2)2's N bonded to 2 C and Si", "eV": {"r²SCAN": 0.92, "HSE06": 0.93, "PBEsol": 0.9}, "initial-state_part_in_r²SCAN_eV": 1.56, "final-state_part_in_r²SCAN_eV": -0.64}], "in_r²SCAN": {"bader_charge_without_and_with_the_hole_e": [-1.51, -1.31], "species'_gain_of_bader_electrons_with_the_hole": 0.13, "correction_for_the_hole's_images_already_included_eV": 2.25}}, {"line": "C 1s", "atom": "C3", "which_is": "C in C4H12NSi, bonded to 3 H and N", "atoms_like_it_with_itself": 2, "bond_lengths_ang": {"H": [1.09, 1.09, 1.1], "N": [1.47]}, "height_over_the_clean_face's_outermost_heavy_atom_ang": 1.7, "binding_energy_eV": {"r²SCAN": 291.25, "HSE06": 291.28, "PBEsol": 291.21}, "shifts": [{"from": "free SiMe2(NMe2)2's C bonded to 3 H and N", "eV": {"r²SCAN": 0.22, "HSE06": 0.23, "PBEsol": 0.19}, "initial-state_part_in_r²SCAN_eV": 0.82, "final-state_part_in_r²SCAN_eV": -0.6}], "in_r²SCAN": {"bader_charge_without_and_with_the_hole_e": [0.32, -0.79], "species'_gain_of_bader_electrons_with_the_hole": 0.07, "range_of_the_like_atoms'_initial-state_shifts_from_this_one_eV": [0.0, 0.29], "correction_for_the_hole's_images_already_included_eV": 2.25}}, {"line": "C 1s", "atom": "C4", "which_is": "C in C4H12NSi, bonded to 3 H and Si", "atoms_like_it_with_itself": 2, "bond_lengths_ang": {"H": [1.09, 1.09, 1.09], "Si": [1.85]}, "height_over_the_clean_face's_outermost_heavy_atom_ang": 2.7, "binding_energy_eV": {"r²SCAN": 290.07, "HSE06": 290.09, "PBEsol": 290.09}, "shifts": [{"from": "free SiMe2(NMe2)2's C bonded to 3 H and Si", "eV": {"r²SCAN": 0.49, "HSE06": 0.5, "PBEsol": 0.46}, "initial-state_part_in_r²SCAN_eV": 0.9, "final-state_part_in_r²SCAN_eV": -0.41}], "in_r²SCAN": {"bader_charge_without_and_with_the_hole_e": [-0.79, -1.42], "species'_gain_of_bader_electrons_with_the_hole": 0.08, "correction_for_the_hole's_images_already_included_eV": 2.33}}, {"line": "O 1s", "atom": "O5", "which_is": "surface O bonded to Si, and to Si of the species", "atoms_like_it_with_itself": 1, "bond_lengths_ang": {"Si": [1.61], "species Si": [1.64]}, "height_over_the_clean_face's_outermost_heavy_atom_ang": 0.0, "binding_energy_eV": {"r²SCAN": 537.68, "HSE06": 537.64, "PBEsol": 537.68}, "shifts": [{"from": "the substrate's own line", "eV": {"r²SCAN": -0.29, "HSE06": -0.32, "PBEsol": -0.26}, "initial-state_part_in_r²SCAN_eV": -0.23, "final-state_part_in_r²SCAN_eV": -0.06}], "in_r²SCAN": {"bader_charge_without_and_with_the_hole_e": [-1.63, -0.91], "correction_for_the_hole's_images_already_included_eV": 2.11}}], "agreement_of_the_functionals": {"shifts_whose_sign_they_agree_on": 6, "shifts_whose_sign_they_disagree_on": 0, "their_mean_span": "0.06 eV, or 8% of the shifts' mean size"}, "clean_face's_top_atoms'_binding_energies_in_r²SCAN_eV": ["O bonded to H and Si, 0.3 Å deep: 538.52", "Si bonded to 4 O, 1.4 Å deep: 108.74", "O bonded to 2 Si, 1.3 Å deep: 538.13", "Si bonded to 4 O, 1.8 Å deep: 108.64", "O bonded to 2 Si, 1.9 Å deep: 538.04", "Si bonded to 4 O, 2.3 Å deep: 108.73", "O bonded to 2 Si, 2.9 Å deep: 537.98", "Si bonded to 4 O, 2.9 Å deep: 108.63"], "structure": {"about": "In Å, with z along the outward normal. The atoms with lines are numbered, and the rest of the species and the slab's nearest atoms follow.", "cell_ang": [[12.857, 0.0, 0.0], [-2.052, 12.692, 0.0], [0.0, 0.0, 22.0]], "atoms": ["Si1 0.00 0.00 0.00", "N2 -1.56 -0.81 0.11", "C3 -1.51 -2.28 0.10", "C4 1.22 -0.76 1.17", "O5 0.54 -0.29 -1.52", "C -0.23 1.82 0.26", "H -0.44 2.07 1.30", "H 0.69 2.34 -0.03", "H -1.04 2.23 -0.36", "H 2.18 -0.24 1.10", "H 1.39 -1.81 0.92", "H 0.89 -0.70 2.21", "C -2.49 -0.33 1.14", "H -2.58 0.76 1.10", "H -2.18 -0.62 2.15", "H -3.48 -0.76 0.96", "H -0.79 -2.62 -0.65", "H -2.49 -2.68 -0.16", "H -1.22 -2.68 1.07", "H -2.41 -0.54 -1.21", "Si 0.71 0.42 -2.95", "O 0.85 -3.84 -1.80", "H -3.23 1.71 -1.67", "O -3.08 -0.34 -1.97", "O 0.93 -0.71 -4.09", "O 1.95 1.46 -2.89", "O -0.65 1.23 -3.31", "O -3.34 2.68 -1.60", "H 1.77 -3.66 -1.54", "O -2.32 -2.58 -3.32", "O -1.78 4.49 -2.88", "Si 0.61 -4.42 -3.29", "O 3.11 -1.90 -3.32", "Si -3.04 3.49 -2.99", "O -0.95 -4.74 -3.52", "Si -3.15 -1.19 -3.34"]}, "run_times": ["the ground state of a slab in VASP, in PBEsol and then r²SCAN and then HSE06, with its answer to a field (129 atoms): 1,809 s on 16 vCPUs (AMD EPYC).", "a core hole of a slab in VASP, in PBEsol and then r²SCAN and then HSE06, 5 runs (129 atoms): 667 to 1,402 s each on 16 vCPUs (AMD EPYC)."]}